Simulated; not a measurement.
{"formula": "SrCd3(CO3)4", "space_group": "R32", "property": "relaxed structure and formation energy", "method": {"name": "r²SCAN", "program": "dft", "known_error": "On oxides and halides in our tests, it missed measured formation enthalpies by 0.07 eV per atom and volumes by 1% on average. Its competing phases and elements may have used any of our builds. Put on one zero, their energies agreed within 0.13 meV per atom in nine of ten, but about one magnetic run in fifty ended in another state."}, "notes": ["A learned potential took the relaxation's first steps, and DFT finished it. No distortion of lower symmetry was looked for, except any that an order of spins or orbitals brings, so the crystal may be unstable against one.", "The hull is built from a list of measured and predicted phases of these elements, in the same method. Most of those were relaxed by a learned potential and then loosely by DFT, which in a few left the potential's cell as it was.", "A label such as C1 counts that element's sites, in the structure's order.", "Our list of phases has no other structure of this formula, so none was compared.", "The gap in r²SCAN is typically 20 to 30% too narrow, by our tests."], "values": {"formation_energy_eV_per_atom": -1.719, "energy_above_hull_meV_per_atom": 28, "cohesive_energy_eV_per_atom": 5.2, "band_gap_eV": 3.77, "gap_is_direct": false, "least_direct_gap_eV": 4.29, "density_g_per_cm3": 4.45, "volume_Å3_per_atom": 12.41, "magnetic_order": "none", "dimensions_of_bonding": 3, "is_polar": false, "nearest_neighbours_Å": {"C–O": 1.28, "Cd–O": 2.24, "Sr–O": 2.52}, "neighbours": {"Sr": "6 O at 2.52 Å [SrO₆ trigonal prism; 6 more O at 3.37 Å]", "Cd": "6 O (2 at 2.24, 2 at 2.31 and 2 at 2.33 Å) [CdO₆ octahedron, angles 74 to 105°]", "C1 and C2": "3 O at 1.28 to 1.29 Å", "O1 and O2": "1 C at 1.29 Å and 2 Cd at 2.31 to 2.33 Å", "O3": "1 C at 1.28 Å, 1 Cd at 2.24 Å (C–O–Cd 130°) and 1 Sr at 2.52 Å"}, "shortest_distances_of_other_pairs_Å": {"Cd–Cd": 3.71}, "lowest_mixture_of_other_formulas": [{"formula": "CdCO3", "space_group": "R-3c", "share_of_atoms": 0.75, "formation_energy_eV_per_atom": -1.508, "structure_is_from": "the Materials Project"}, {"formula": "SrCO3", "space_group": "Pnma", "share_of_atoms": 0.25, "formation_energy_eV_per_atom": -2.464, "structure_is_from": "the Materials Project"}], "energy_above_that_mixture_meV_per_atom": 28}, "structure": {"cell": {"a": 10.058, "c": 8.496}, "sites": [["Sr", "3a", 0, 0, 0], ["Cd", "9d", 0.5294, 0, 0], ["C", "3b", 0, 0, 0.5], ["C", "9e", 0.4665, 0, 0.5], ["O", "9e", 0.5948, 0, 0.5], ["O", "9e", 0.8721, 0, 0.5], ["O", "18f", 0.0072, 0.2049, 0.8235]], "relaxed_in": "r²SCAN", "before_relaxation": {"source": "a calculated one from the Alexandria database", "space_group": "R32", "cell": {"a": 10.193, "c": 8.638}, "sites": [["Sr", "3a", 0, 0, 0], ["Cd", "9d", 0.5273, 0, 0], ["C", "3b", 0, 0, 0.5], ["C", "9e", 0.4685, 0, 0.5], ["O", "9e", 0.5964, 0, 0.5], ["O", "9e", 0.8726, 0, 0.5], ["O", "18f", 0.0097, 0.2051, 0.8236]]}}, "notes_on_the_results": {"notes": ["Through its 6 O, Sr shares corners with 6 Cd and 6 C. Through its 6 O, Cd shares edges with 2 Cd, and corners with 2 Sr and 6 C. Through its 3 O, C1 shares corners with 6 Cd. Through its 3 O, C2 shares corners with 2 Sr and 4 Cd.", "The formation energy is relative to fcc Sr (ferromagnetic in r²SCAN, unlike the real metal; the moments lower that metal by about 8 meV per Sr atom), hcp Cd, graphite and O₂ molecules.", "No moments survive from a start with parallel spins.", "The band gap is indirect, from the zone-boundary point k = (0, 1, 0.5) to Γ. The least direct gap lies at Γ. Here k is in the reciprocal axes of the conventional cell."]}, "run_times": {"relaxation_and_ground_state": ["The learned potential PET-MAD, first guess at the structure, which DFT may not use (20 atoms): 9 s on 4 vCPUs (AMD EPYC).", "r²SCAN single point, 2 runs (20 atoms): 25 s (54 k-points, spin-polarised) and 34 s (160 k-points) on 4 vCPUs (Intel Xeon).", "r²SCAN relaxation (20 atoms, 54 k-points, 5 steps): 23 s on 4 vCPUs (Intel Xeon).", "r²SCAN single point with band energies (20 atoms, 54 k-points, bands at 44 k-points): 8 s on 16 vCPUs (Intel Xeon).", "r²SCAN single point with band energies (20 atoms, 54 k-points, bands at 13 k-points): 19 s on 4 vCPUs (Intel Xeon).", "Together these used 9.5 vCPU-minutes."]}}